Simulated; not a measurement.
{"formula": "BiSF", "space_group": "P3m1", "property": "refractive index and optical absorption", "method": {"name": "r²SCAN+rVV10 by independent particles, moved to HSE06's gap, without excitons, local fields, phonons or spin–orbit coupling", "program": "dft", "known_error": "In our tests on 54 crystals with direct gaps over 1.2 eV, it missed the refractive index measured below the gap by 3% on average, while Abbe numbers were about a quarter too high, and absorption near the edge was often only half the measured."}, "notes": ["Local fields would lower the index and the absorption most for light polarised perpendicular to its layers. In our tests on four layered semiconductors, that index less the one within the layers was 0.2 to 0.6 too high, so a large birefringence may be half the real one, and a small one many times too small or of the wrong sign.", "The onsets share the error of HSE06's gap. In our tests on 56 compounds of Tl, Pb or Bi, HSE06 without spin–orbit coupling missed the measured gap by 0.5 eV on average, and was usually too wide.", "The remaining notes are on the crystal's structure and ground state.", "Without spin–orbit coupling, the gap in r²SCAN+rVV10 of a compound of Pb, Bi or Po can be far wider than the real one, as it is in PbTe and Bi₂Te₃.", "With spin–orbit coupling a gap in r²SCAN+rVV10 is usually too narrow, so it needn't be nearer the real one than the gap without."], "caution": "Some of these results are doubtful; see the notes after them.", "values": {"refractive_index_at_long_wavelengths": 2.74, "electronic_permittivity": 7.51, "refractive_index_at_589_nm": 3.06, "refractive_index_at_589_nm_by_polarisation": {"across c": 3.09, "along c": 3.02}, "birefringence_at_long_wavelengths": 0.129, "birefringence_at_589_nm": 0.064, "abbe_number": null, "onset_of_direct_absorption_at_1_per_μm_eV": 2.19, "onset_above_band_gap_eV": 0.07, "onset_of_direct_absorption_at_10_per_μm_eV": 3.18, "direct_absorption_at_589_nm_per_μm": 0, "efficiency_of_an_ideal_solar_cell_0.5_μm_thick_by_direct_absorption_percent": 17.6}, "structure": {"cell": {"a": 4.012, "c": 4.305}, "sites": [["Bi", "1a", 0, 0, 0], ["S", "1b", "1/3", "2/3", 0.3455], ["F", "1c", "2/3", "1/3", 0.8399]], "relaxed_in": "r²SCAN+rVV10", "starting_structure": "a calculated one from the Alexandria database"}, "ground_state": {"method": "r²SCAN+rVV10", "program": "dft", "energy_above_hull_meV_per_atom": 73, "magnetic_order": "none"}, "notes_on_the_results": {"notes": ["Every transition is moved up by 0.34 eV, which makes the least direct gap 2.19 eV, as in HSE06. The band gap in HSE06 is 2.12 eV, and without phonons nothing is absorbed between the two.", "The transition across r²SCAN+rVV10's least direct gap, at A, is allowed: its Kane energy 2|p|²/m is 1.39 eV, as a mean over polarisations (0.00 across c and 4.2 along c).", "The polarisations' onsets lie close together: their spread, from where one reaches 1 per μm to where all do, is 0.03 eV.", "Up to 9 eV, the mean ε₂, smoothed by 0.1 eV, has peaks of 15 at 4.9 eV and 11 at 6.0 eV.", "The mean index rises by 0.2015 from 656 to 486 nm, for an Abbe number of 10.3, which doesn't count, since the crystal absorbs at or near those wavelengths.", "Sunlight (AM1.5G) offers 12.1 mA/cm² above the band gap of 2.12 eV, of which a film 500 nm thick on a mirror, with no reflection at its front, absorbs 10.5 by direct transitions. With only the radiative loss of a perfect absorber with that gap, a film's efficiency would be 17.6%.", "Spin–orbit coupling, which is left out, narrows the least direct gap by 0.68 eV, and may move the onsets by as much. The absorption at 589 nm could then be much stronger. A solar cell's efficiency could be far from this one.", "The remaining notes are on the crystal's structure and ground state.", "The crystal's relaxation moved far from the starting structure."]}, "run_times": {"this_property": ["HSE06 single point with band energies (3 atoms, 144 k-points, bands at 2 k-points): 5 s on 16 vCPUs (AMD EPYC).", "r²SCAN+rVV10 single point with independent-particle optics (3 atoms, 336 k-points, 27 bands, k·p interpolation between the k-points): 13 s on 4 vCPUs (AMD EPYC).", "r²SCAN+rVV10 single point with independent-particle optics (3 atoms, 336 k-points, 1 k-point for the optics, 6 empty bands): 10 s on 4 vCPUs (Intel Xeon).", "Together these used 2.9 vCPU-minutes."]}}